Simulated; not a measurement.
{"formula": "Sr5In2Al3Sn", "space_group": "P-6m2", "property": "optical response and colour of a metal", "method": {"name": "r²SCAN", "program": "dft", "known_error": "In our tests on 21 metals, its reflectance near 633 nm missed the measured one by 4 percentage points in the median, but by 19 to 28 in copper, TiN and AuAl₂, and in an earlier test by 38 in VN."}, "notes": ["The spectrum is that of independent particles, without local fields or spin–orbit coupling. The free electrons' damping isn't calculated, but taken as 0.1 eV. The transitions between bands are smeared by 0.1 eV, and their lifetimes, which would smooth peaks and dips, are left out.", "A reflectance is a flat surface's at normal incidence, and the colour is that of its mirror reflection in daylight. They and ε are means over polarisations. The film is free-standing and has that mean ε, and the sunlight is AM1.5G. The sphere is far smaller than the wavelength, and a value for a range is a mean over photon energy. The dip is the lowest clear local minimum from 390 to 750 nm, and its place is only rough.", "The lowest plasmon is taken as the first energy at which ε₁ rises through zero with an ε₂ under 2, or under 5 if that zero is sharp. The strongest peak of energy loss can lie far higher. Over 8 eV ε₁ often grazes zero, so the plasmon can be many eV wide, and another zero could have counted. Its energy hasn't been tested against measurement."], "values": {"unscreened_plasma_energy_of_free_electrons_eV": 2.32, "least_unscreened_plasma_energy_over_polarisations_eV": 2.27, "polarisation_of_plasmon_and_onset": "none, as they are those of the mean ε", "lowest_plasmon_eV": 11.13, "interband_onset_eV": null, "reflectance_percent": {"450 nm": 51, "550 nm": 53, "633 nm": 53, "650 nm": 54}, "permittivity_at_633_nm": {"ε1": 0.36, "ε2": 19}, "dip_in_reflectance": {"wavelength_nm": 400, "reflectance_percent": 49}, "interband_ε2": {"0.5 eV": 20, "0.75 eV": 18, "1 eV": 24, "1.25 eV": 30, "1.5 eV": 28, "2 eV": 19, "3 eV": 12, "5 eV": 4.8}, "colour_CIELAB": {"L*": 78, "a*": -1, "b*": 2, "C*": 2}, "sunlight_absorbed_by_an_opaque_piece_percent": 46, "daylight_through_a_10_nm_film_percent": 25, "width_of_hyperbolic_range_eV": 0.0, "absorption_of_a_small_sphere_in_water_um2_per_um3": {"400 to 700 nm": 17, "700 to 1350 nm": 4.4}, "mean_interband_ε2_from_800_to_2500_nm": 24}, "structure": {"cell": {"a": 5.875, "c": 11.062}, "sites": [["Sr", "1a", 0, 0, 0], ["Sr", "2h", "1/3", "2/3", 0.3284], ["Sr", "2i", "2/3", "1/3", 0.1902], ["In", "2g", 0, 0, 0.3013], ["Al", "3k", 0.8234, 0.1766, 0.5], ["Sn", "1c", "1/3", "2/3", 0]], "relaxed_in": "r²SCAN", "starting_structure": "a calculated one, made by putting other elements into a structure from the Materials Project or the Crystallography Open Database and relaxing it with the learned potential PET-OMat"}, "ground_state": {"method": "r²SCAN", "program": "dft", "energy_above_hull_meV_per_atom": 17, "magnetic_order": "none"}, "notes_on_the_results": {"notes": ["The free electrons' plasma energy is 2.32 eV (2.4 across c and 2.3 along c). The mean ε₁ first rises through zero at 0.40 eV, but with an ε₂ of 28 that is too damped to count as a plasmon. The lowest zero that is sharp, or has little loss, is the plasmon at 11.13 eV.", "Up to 8 eV, the mean ε₂ of the transitions between bands has a local peak of 30 at 1.3 eV. It is already over 1 at 0.3 eV, the lowest energy that is looked at, so no onset is given. A clear window, in which it stays under 1 just above the plasmon, is looked for only where the plasmon lies under 5 eV.", "At 633 nm, by axis, ε is 1.4 + 19i across c and −1.8 + 21i along c. Depending on the polarisation, it reflects 51% across c and 56% along c, a contrast of 4 points by the unrounded values.", "The absorption of a small sphere of it in water has no strong, clear peak between 0.5 and 5 eV, but rises to 109 μm² per μm³ by 5 eV. The sphere's plasmon needs ε₁ near −3.5 and a small ε₂.", "From 1.83 eV to 2.15 eV, ε₁ is negative for one polarisation and positive for another, and that is the widest of several such stretches. But to count as hyperbolic it has to be larger in size than ε₂ in both, and no such range is 0.05 eV wide. Within that stretch it comes nearest at 2.04 eV, where ε is 2.0 + 19i across c and −2.3 + 19i along c."]}, "run_times": {"this_property": ["r²SCAN single point with independent-particle optics (11 atoms, 256 k-points, 165 bands, k·p interpolation between the k-points): 1.9 min on 4 vCPUs (AMD EPYC)."]}}